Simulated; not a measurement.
{"formula": "Fe(NH3)3F3", "space_group": "P2_1/c", "property": "Bader charges", "method": {"name": "r²SCAN+U+rVV10 (U = 2.5 eV on Fe), with Bader's analysis of the density", "program": "our DFT code", "known_error": "In our tests on over 100 crystals, our DFT code's and VASP's mean charges of an element differed by 0.01 e in the median, and by about 0.3 e at most, in perchlorates, where our DFT code's match a calculation with all the electrons."}, "notes": ["A Bader charge is not an oxidation state: in a salt it's usually smaller, and in an alloy it also counts how the atoms share the space.", "Our own script averages the atoms' charges, and gives any maximum of the density on a bond between two like atoms of a non-metal or metalloid to those atoms.", "The remaining notes are on the crystal's structure and ground state.", "In our tests on oxides, the gap in r²SCAN with a U missed measured ones by 0.5 eV on average, and was about as often too wide as too narrow.", "r²SCAN+U+rVV10 can choose the wrong magnetic order, or give one to a crystal that really has none."], "caution": "The crystal's structure or ground state is in some doubt; see the notes after the results.", "values": {"mean_charges_e": {"Fe": 2.0, "N": -1.25, "H": 0.46, "F": -0.78}, "mean_basin_volumes_Å3": {"Fe": 7.7, "N": 16.1, "H": 3.0, "F": 15.7}}, "structure": {"cell": {"a": 7.245, "b": 9.496, "c": 10.463, "beta": 132.38}, "sites": [["Fe", "4e", 0.2257, 0.2471, 0.3531], ["N", "4e", 0.0701, 0.6593, 0.1705], ["N", "4e", 0.2113, 0.066, 0.2278], ["N", "4e", 0.4689, 0.6842, 0.6188], ["H", "4e", 0.0318, 0.6692, 0.0572], ["H", "4e", 0.0446, 0.0138, 0.1575], ["H", "4e", 0.0855, 0.5536, 0.1936], ["H", "4e", 0.2389, 0.706, 0.2662], ["H", "4e", 0.2366, 0.0882, 0.1449], ["H", "4e", 0.3191, 0.7498, 0.5365], ["H", "4e", 0.3462, 0.5051, 0.8167], ["H", "4e", 0.4118, 0.5853, 0.5665], ["H", "4e", 0.4894, 0.1807, 0.7663], ["F", "4e", 0.0077, 0.6564, 0.8652], ["F", "4e", 0.2494, 0.0844, 0.9684], ["F", "4e", 0.4625, 0.1604, 0.5775]], "relaxed_in": "r²SCAN+U+rVV10 (U = 2.5 eV on Fe)", "starting_structure": "a calculated one from the Materials Project"}, "ground_state": {"method": "r²SCAN+U+rVV10", "program": "our DFT code", "energy_above_hull_meV_per_atom": 0, "magnetic_order": "antiferromagnetic"}, "notes_on_the_results": {"notes": ["The basins leave out 2% of the cell, where the density is under 0.001 electrons per bohr³.", "The remaining notes are on the crystal's structure and ground state.", "The lowest calculated mixture of competing phases rests on the fitted energy of Fe, with which that metal's compounds are usually off by 0.1 eV for each of its atoms, and seldom by over 0.3. Alloys and other metal-rich compounds of Fe are left out in r²SCAN+U+rVV10, and one of them might lower the mixture."]}, "run_times": {"this_property": ["Our DFT code, r²SCAN+U+rVV10 single point with Bader charges (64 atoms, 72 k-points, spin-polarised): 2.0 min on 16 vCPUs (AMD EPYC)."]}}